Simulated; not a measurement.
{"property": "how strain changes a hop's barrier", "host": "orthorhombic Si2N2O", "formula": "Si2N2O", "defect": "an interstitial As", "symbol": "As_i", "method": "Plane-wave PAW DFT, in a supercell of 160 sites with one k-point away from Γ, Gaussian smearing of 0.01 eV and no symmetry, at 0 K and without vibrations, dispersion or spin–orbit coupling. The starts are the lowest form and the highest saddle of the lowest path for long-range travel that a search with elastic bands had found in r²SCAN, without strain and with an older build. r²SCAN relaxed the atoms to 0.005 eV/Å without strain, and to 0.01 at each strain of the series. The saddle, to twice those forces, came from a minimum-mode search that tested its curvature and order once but not its ends, and was mostly followed by relaxations across that mode and our own Newton steps along it. HSE06, PBEsol and DD-r²SCAN each moved the atoms again, without strain. Each method has its own lattice and elastic constants, and its cutoff's middle is 570 eV in r²SCAN, 510 eV in HSE06, 510 eV in PBEsol and 570 eV in DD-r²SCAN. DD-r²SCAN is a dielectric-dependent global hybrid on r²SCAN, whose 31.1% of exact exchange is the inverse of r²SCAN's optical permittivity. Each relaxed cell was searched for lower electronic states. A strained one starts from the unstrained structure and magnetic order, so another form may come lower under strain. Dipoles come from the stress less the perfect supercell's, averaged over the defect's own symmetry. Charged formation energies have Kumagai and Oba's correction, with r²SCAN's static permittivity and its slope in the strain. Their dipoles take the band edge's own slope, in place of the program's estimated offset. A barrier is a plain difference of energies.", "known_error": "This kind missed its check against measurements. The main methods missed five measured migration volumes, all small, by 93% of their mean size on average. Only one was in a host with a gap, germanium, where r²SCAN has the right sign but over twice the size. No saddle's anisotropy was checked. A migration volume can depend on the supercell's size, mostly in oxides and Ge. In r²SCAN a larger supercell changed 13 of 77 migration volumes by over 10% and 0.5 Å³, with a median of 19% among those. Ten of them were among the 32 in oxides, and two among the five in Ge.", "definitions": "Strain and stress are positive in tension. The conventional cell's a lies along x and its b in the plane of x and y, and tensors are listed as xx, yy, zz, yz, xz and xy. The elastic dipole is minus the formation energy's slope in the strain, with the atoms' chemical potentials fixed. The relaxation volume is that energy's slope in the pressure, where 1 Å³ is 6.24 meV/GPa. It's the crystal's change of volume at a fixed number of sites. An atom's listed neighbours are only its nearest, and may leave out bonds that are over about a tenth longer. A charged defect's values depend on where its electrons go, and have the Fermi level tied to the valence band's top unless they name the conduction band. Where a strain splits either edge, dipoles and slopes take its mean. The barrier is the saddle's energy over the lowest form's, which needn't lie beside it, and leaves out the defect's formation. The migration dipole is the saddle's less the mean over the lowest form's orientations, and a positive migration volume means that pressure raises the barrier. Under biaxial strain the crystal is a film on the named plane with a free face, and under uniaxial stress a bar along the named direction with free sides, both by linear elasticity.", "notes": ["Another saddle on the path lay within 0.15 eV of this one, and could become the highest under strain.", "This charge needn't be the stable one at a given Fermi level.", "The series changes the barrier by more than the margin at which the search met another form. No such rival was strained, so at the larger strains this needn't be the barrier to travel.", "Without strain, one such path runs only along one line, or any equivalent one, and the search found none as low that spreads further.", "At a biaxial strain of +2% in r²SCAN, the lowest form may have changed its form, as an atom moved 0.31 Å.", "PBEsol has no value for the saddle, since an atom moved 0.39 Å from r²SCAN's structure.", "At a volume change of -1.5% in r²SCAN, the saddle may have changed its form, as an atom moved 0.38 Å.", "At a biaxial strain of -2% in r²SCAN, the saddle may have changed its form, as an atom moved 0.37 Å.", "At a biaxial strain of -1% in r²SCAN, the saddle may have changed its form, as an atom moved 0.39 Å."], "host_crystal": {"space_group": "Cmc2_1", "a_b_c_Å": {"r²SCAN": [8.885, 5.501, 4.856], "HSE06": [8.887, 5.506, 4.857], "PBEsol": [8.92, 5.517, 4.864], "DD-r²SCAN": [8.832, 5.474, 4.829]}, "volume_per_atom_Å3": {"r²SCAN": 11.87, "HSE06": 11.88, "PBEsol": 11.97, "DD-r²SCAN": 11.67}, "bulk_modulus_GPa": {"r²SCAN": 134, "HSE06": 143, "PBEsol": 123, "DD-r²SCAN": 147}, "elastic_constants_in_r²SCAN_GPa": {"C11": 322, "C12": 78, "C13": 51, "C22": 245, "C23": 31, "C33": 338, "C44": 144, "C55": 64, "C66": 79}, "band_gap_eV": {"r²SCAN": 5.63, "HSE06": 6.59, "PBEsol": 4.95, "DD-r²SCAN": 8.2}, "gap_under_pressure_meV_per_GPa": {"r²SCAN": 66.4, "HSE06": 57.8, "PBEsol": 64.8, "DD-r²SCAN": 63.2}}, "lowest_form": {"charge": -1, "net_spin_μB": 0, "structure_in_r²SCAN": {"point_group_within_0.1_Å": "1", "in_words": "One As lies between the sites, with 1 O at 1.79 Å and 2 Si at 2.25 to 2.29 Å. One O lies between the sites, with 1 As at 1.79 Å and 1 Si at 1.82 Å. One O has 2 Si at 1.61 to 1.64 Å, and lies 0.52 Å from a site of O, which in the perfect crystal has 2 neighbours at a mean 1.62 Å. A site of O, which in the perfect crystal has 2 neighbours at a mean 1.62 Å, is empty, with 2 Si at 1.78 to 1.91 Å from its middle. The host's other largest moves are Si by 0.46 Å, N by 0.44 Å and N by 0.32 Å.", "nearest_atoms_Å": ["As 0.01 0.49 1.18", "O -0.33 -0.07 -0.49", "O 0.21 -1.99 -1.72", "Si 1.74 -1.97 -1.20", "Si -1.21 -1.57 -1.02", "Si 1.85 1.84 1.25", "Si -1.76 1.88 1.31", "N -2.83 0.73 0.57", "N 2.93 0.69 0.52"]}, "Bader_charges_and_volumes_in_r²SCAN": "As -0.44 e and 23.4 Å³; O -1.39 e and 13.9 Å³; O -1.69 e and 14.5 Å³; the perfect host's N -2.41 e and 17.5 Å³; the perfect host's O -1.70 e and 17.9 Å³; the perfect host's Si +3.26 e and 3.0 Å³", "elastic_dipole_eV": {"r²SCAN": [26.0, 4.9, 7.2, 1.1, -4.2, -4.9], "HSE06": [25.4, 3.2, 6.3, 1.0, -4.2, -5.0], "PBEsol": [22.3, 2.7, 5.7, 0.6, -3.9, -4.4], "DD-r²SCAN": [27.2, 4.1, 6.8, 1.1, -4.4, -5.3]}, "relaxation_volume_Å3": {"r²SCAN": 13.4, "HSE06": 11.1, "PBEsol": 11.5, "DD-r²SCAN": 11.8}, "relaxation_volume_with_the_Fermi_level_at_the_conduction_band_Å3": {"r²SCAN": 2.8, "HSE06": 1.8, "PBEsol": 1.2, "DD-r²SCAN": 1.7}}, "saddle": {"charge": -1, "net_spin_μB": 0, "structure_in_r²SCAN": {"point_group_within_0.1_Å": "1", "in_words": "One As lies between the sites, with 1 O at 1.90 Å and 1 Si at 2.19 Å. One O has 1 Si at 1.58 Å and 1 As at 1.90 Å, and lies 0.75 Å from a site of O, which in the perfect crystal has 2 neighbours at a mean 1.62 Å. The host's other largest moves are N by 0.62 Å, N by 0.48 Å, Si by 0.41 Å and Si by 0.31 Å.", "nearest_atoms_Å": ["O 0.31 0.70 0.56", "As -0.31 -0.70 -0.56", "Si 1.86 0.90 0.33", "Si -1.91 0.61 0.14", "N 2.29 1.10 1.97", "N -3.22 -0.41 -0.51"]}, "Bader_charges_and_volumes_in_r²SCAN": "As -0.59 e and 26.4 Å³; O -1.50 e and 13.6 Å³", "elastic_dipole_eV": {"r²SCAN": [32.7, 15.8, 15.0, 3.0, 6.1, 7.0], "HSE06": [31.7, 14.2, 14.3, 3.1, 6.0, 6.9], "DD-r²SCAN": [34.5, 16.0, 15.3, 3.3, 6.4, 7.3]}, "relaxation_volume_Å3": {"r²SCAN": 24.0, "HSE06": 20.9, "DD-r²SCAN": 22.4}, "relaxation_volume_with_the_Fermi_level_at_the_conduction_band_Å3": {"r²SCAN": 13.3, "HSE06": 11.7, "DD-r²SCAN": 12.2}}, "hop": {"largest_moves_between_its_ends": "O by (-0.4, 1.4, -0.8) Å and As by (-0.1, -0.9, 0.8) Å", "barrier_eV": {"r²SCAN": 0.8, "HSE06": 0.73, "DD-r²SCAN": 0.74}, "migration_dipole_eV": {"r²SCAN": [6.7, 10.9, 7.8, 3.0, 6.1, 7.0], "HSE06": [6.3, 10.9, 7.9, 3.1, 6.0, 6.9], "DD-r²SCAN": [7.3, 11.9, 8.5, 3.3, 6.4, 7.3]}, "migration_volume_Å3": {"r²SCAN": 10.5, "HSE06": 9.8, "DD-r²SCAN": 10.5}, "slopes_of_the_barrier": {"meV_per_%_of_biaxial_strain": {"(0 0 1)": {"r²SCAN": -157, "HSE06": -150, "DD-r²SCAN": -168}}, "meV_per_%_of_strain_under_uniaxial_stress": {"[1 0 0]": {"r²SCAN": -24, "HSE06": -16, "DD-r²SCAN": -23}}}, "classical_rates_with_an_assumed_prefactor_of_1e13_per_s": {"at_400_°C": {"log10_of_hops_per_s": {"r²SCAN": 7.0, "HSE06": 7.6, "DD-r²SCAN": 7.4}, "factor_at_1_GPa_of_pressure": {"r²SCAN": 0.32, "HSE06": 0.35, "DD-r²SCAN": 0.32}, "range_of_the_methods_in_decades": 0.6}}}, "agreement_of_the_methods": "Each of the defect's volumes and slopes has 3 to 4 methods. Of the 7 that aren't close to zero, they agree on every sign, and their range is a median 13% of the largest size.", "series_in_r²SCAN": {"hydrostatic_pressure": {"volume_change_%": [-1.5, 0.0, 1.5], "pressure_GPa": [1.95, 0.0, -2.08], "lowest_form": {"mean_distance_from_As_to_its_1_nearest_O_Å": [1.789, 1.794, 1.8]}, "saddle": {"mean_distance_from_As_to_its_1_nearest_O_Å": [2.027, 1.896, 1.882]}, "barrier_eV": [0.917, 0.805, 0.678]}, "biaxial_strain_on_(0 0 1)": {"strain_%": [-2.0, -1.0, 0.0, 1.0, 2.0], "stress_GPa": [-6.44, -3.37, 0.0, 3.68, 7.53], "volume_change_per_unit_strain": 1.76, "lowest_form": {"mean_distance_from_As_to_its_1_nearest_O_Å": [1.786, 1.789, 1.794, 1.8, 1.811]}, "saddle": {"mean_distance_from_As_to_its_1_nearest_O_Å": [2.045, 2.036, 1.896, 1.877, 1.865]}, "barrier_eV": [1.054, 0.928, 0.805, 0.662, 0.58]}, "uniaxial_stress_along_[1 0 0]": {"strain_%": [-1.0, 0.0, 1.0], "stress_GPa": [-2.91, 0.0, 2.94], "volume_change_per_unit_strain": 0.57, "lowest_form": {"mean_distance_from_As_to_its_1_nearest_O_Å": [1.793, 1.794, 1.795]}, "saddle": {"mean_distance_from_As_to_its_1_nearest_O_Å": [1.92, 1.896, 1.883]}, "barrier_eV": [0.827, 0.805, 0.779]}}, "run_times": ["r²SCAN relaxation and search for lower states of the perfect supercell, in the DFT code (160 atoms): 101 s on 8 vCPUs (AMD EPYC).", "r²SCAN relaxation and search for lower states, in the DFT code (161 atoms): 167 s on 8 vCPUs (AMD EPYC).", "r²SCAN relaxations and searches for lower states under strain of the perfect supercell, in the DFT code, 3 runs (160 atoms): 156 to 574 s each on 8 vCPUs (AMD EPYC).", "r²SCAN relaxations and searches for lower states under strain, in the DFT code (161 atoms): 890 s on 8 vCPUs (AMD EPYC).", "r²SCAN saddle search and search for lower states, in the DFT code (161 atoms): 802 s on 8 vCPUs (AMD EPYC).", "r²SCAN saddle searches and searches for lower states under strain, in the DFT code (161 atoms): 2,759 s on 8 vCPUs (AMD EPYC).", "HSE06 relaxation and search for lower states of the perfect supercell, in the DFT code (160 atoms): 24 s on one H200.", "HSE06 relaxation and search for lower states, in the DFT code (161 atoms): 28 s on one H200.", "HSE06 saddle search and search for lower states, in the DFT code (161 atoms): 34 s on one H200.", "PBEsol relaxation and search for lower states of the perfect supercell, in the DFT code (160 atoms): 53 s on 8 vCPUs (AMD EPYC).", "PBEsol relaxation and search for lower states, in the DFT code (161 atoms): 174 s on 8 vCPUs (Intel Xeon).", "PBEsol saddle search and search for lower states, in the DFT code (161 atoms): 633 s on 8 vCPUs (Intel Xeon).", "DD-r²SCAN relaxation and search for lower states of the perfect supercell, in the DFT code (160 atoms): 47 s on one H200.", "DD-r²SCAN relaxation and search for lower states, in the DFT code (161 atoms): 35 s on one H200.", "DD-r²SCAN saddle search and search for lower states, in the DFT code (161 atoms): 39 s on one H200."]}